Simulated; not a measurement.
{"formula": "Ba2MgTaO6", "space_group": "Fm-3m", "property": "plasma frequency and Fermi velocity", "method": {"name": "r²SCAN", "program": "The DFT code and BoltzTraP2 26.3.1", "known_error": "In our tests on 28 metals, its plasma frequencies missed the measured ones by 13% in the median and were mostly too high, most of all in the magnets Fe and FeSn, at 1.7 and 2.6 times the measured."}, "notes": ["BoltzTraP2 interpolated the bands from 364 irreducible k-points. The sums over the Fermi surface are at 300 K, without spin–orbit coupling. The plasma frequency is Drude's, unscreened. All electrons are taken to have one mean free path λ, which isn't calculated. Correlations that make electrons heavier are left out.", "These are the figures of the magnetic order that is given, and can change much with that order.", "The remaining notes are on the crystal's structure and ground state.", "r²SCAN can give a metal moments that are too large, or that the real one lacks, and can choose the wrong order."], "caution": "The crystal's structure or ground state is in some doubt; see the notes after the results.", "structure": {"cell": {"a": 8.199}, "sites": [["Ba", "8c", 0.25, 0.25, 0.25], ["Mg", "4a", 0, 0, 0], ["Ta", "4b", 0.5, 0.5, 0.5], ["O", "24e", 0.2572, 0, 0]], "relaxed_in": "r²SCAN", "starting_structure": "a calculated one from the Alexandria database"}, "values": {"plasma_frequency_eV": 1.79, "rms_fermi_velocity_1e5_m_per_s": 1.87, "resistivity_times_mean_free_path_1e-16_ohm_m2": 29.7, "spin_polarisation_of_current_percent": -100}, "ground_state": {"method": "r²SCAN", "program": "dft", "energy_above_hull_meV_per_atom": 77, "magnetic_order": "ferromagnetic"}, "notes_on_the_results": {"notes": ["The mean plasma frequency is 0.02 eV for the majority spin and 1.79 eV for the minority spin, which add in squares. In these sums the two spins have 0.00 and 0.48 states per eV and atom. With one relaxation time, the current's spin polarisation is 100%, in favour of the minority spin.", "The remaining notes are on the crystal's structure and ground state.", "The crystal's carriers and moments are those of holes in its anions' p bands. A functional without exact exchange spreads such holes too far, and so can a hybrid on the same symmetric structure. A real crystal would probably trap them, on single anions or in bonds between two, and not be a magnetic metal."]}, "run_times": {"this_property": ["r²SCAN single point with band energies (10 atoms, 9×9×9 k-mesh, bands at 29 k-points, spin-polarised): 20 s on 4 vCPUs (AMD EPYC).", "r²SCAN single point with band energies, 6 runs (10 atoms, 9×9×9 k-mesh, spin-polarised): from 11 s (bands at 72 k-points) to 23 s (bands at 320 k-points) on 16 vCPUs (AMD EPYC), summing to 1.7 min.", "BoltzTraP2, band interpolation and Boltzmann transport, 4 runs (10 atoms, 12 bands): from 5 s (72 irreducible k-points) to 11 s (364 irreducible k-points) on 4 vCPUs (AMD EPYC), summing to 29 s.", "Together these used 30 vCPU-minutes."]}}